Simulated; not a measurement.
{"step": "CHCHCHCHCHCO* + O* → CCHCHCHCHCO* + OH*", "face": "Rh(111)", "about": "Part of a network of reactions for the thermal atomic layer deposition of Rh on itself. The slab was cut from the crystal at rev-vdW-DF2's lattice (a = 3.811 Å), and is 6.6 Å thick, with its lowest 50% of atoms held. In rev-vdW-DF2's tests of this slab with Cl, CO and an adatom, a finer k-mesh than the energies' moved an energy of adsorption by up to 0.01 eV (0.6%), a wider cell (where the site was the same) by 0.04 eV (2.1%), and more held layers by 0.06 eV (3.0%), where the percentages are of those energies' mean size. The clean slab has no moment in rev-vdW-DF2, but r²SCAN+rVV10 has a magnetic state that is 3 meV an atom lower, which isn't used.", "method": "Plane-wave PAW DFT in our DFT code. rev-vdW-DF2 made the structures and vibrations, from starts that learned potentials proposed, and r²SCAN+rVV10, optB88-vdW and RPBE are single points on those structures. optB88-vdW is close kin to rev-vdW-DF2, so their agreement shows little, and RPBE has no dispersion, so it binds large fragments too weakly. A star marks what is adsorbed. Each fragment is alone in its cell on a clean face, where a film that grows is crowded and rough. Energies are electronic, with no zero-point energy unless they say so. The slab is Rh64, with its lowest 32 atoms held, in a cell of 1.01 nm² by 22.5 Å, with a dipole correction. Its k-mesh is 2×2 shifted for structures and 3×3 shifted for energies, which are extrapolated from a Gaussian smearing of 0.2 eV. Each energy had a search for lower electronic states. rev-vdW-DF2's also tested for a magnet, and the other methods have spin only where it found one. Wavenumbers are with the slab held still, so by the reduced mass the stretch of a bond to one of its atoms is too low, by up to about half where that atom is much the lighter. Reactants and products are each at their lowest found, and apart, from runs that aren't among those timed here. Atoms count as bonded within 1.22 times the sum of their covalent radii plus 0.1 Å, and hollows of different stacking aren't told apart.", "search": "The learned potential PET-MAD began 18 scans and 40 guesses with the bonds half made, and refined the lowest, which it also tried at 24 other places. Another learned potential climbed from 32 copies of the lowest tops. DFT tried 2 of the lowest paths, and a lower one may exist. Moves between sites and conformers are taken to be faster than the step. One calculator jumped between all these structures, which is the likely cause of any warning on its trajectory's energy.", "known_errors": ["Against 15 barriers of small molecules on Ru, Rh, Ir and NiAl, derived from measurements (three are those of functionals that match molecular beams, one of them RPBE), the mean absolute error was 0.41 eV (46% of the mean size) in rev-vdW-DF2, 0.50 (55%) in r²SCAN+rVV10, 0.35 (39%) in optB88-vdW and 0.16 (18%) in RPBE. On average rev-vdW-DF2 put the 7 from the gas 0.56 eV (77%) too low, the 5 splittings on the surface 0.29 eV (31%) too low and the 3 recombinations 0.28 eV (22%) too high. In rev-vdW-DF2, 29 differences between them of over 0.2 eV (0.87 on average) were 58% off, and 86% had the right sign. So rev-vdW-DF2 missed our pass mark (0.2 eV and 25%, with differences under 50% off and 85% right in sign). RPBE met it. Trends between faces are barely tested. No measured case had a halogen, a precursor or a large ligand, or was on Mo or a silicide.", "A random 162 steps were searched again on PET-MAD alone, about three times as hard and from another seed. In rev-vdW-DF2 its top was over 0.1 eV lower (about 14% of a typical barrier) in 24, and that much higher in 11. Only 10 of the lower ones were converged saddles that lead to the products, and those were at most 0.5 eV lower.", "As a test of the program alone, VASP made r²SCAN+rVV10 single points on the same structures for 1099 steps of smaller fragments without spin. Its barriers differed from our DFT code's by a mean 0.004 eV (0.6% of their mean size), and by at most 0.03."], "outcome": "The top is a saddle that was converged on DFT's forces, with a negative curvature along its mode. DFT relaxations from its two sides gave the structures before and after it. Those could stop at 0.05 eV/Å, so either may be a shelf and no true minimum.", "top_above_the_reactants_eV": {"rev-vdW-DF2": 1.36, "r²SCAN+rVV10": 1.45, "optB88-vdW": 1.41, "RPBE": 1.41, "range": "0.09 eV, 6% of their mean size (0.09 eV without RPBE)"}, "reaction_energy_eV": {"rev-vdW-DF2": 0.06, "r²SCAN+rVV10": -0.01, "optB88-vdW": 0.08, "RPBE": 0.09, "range": "0.10 eV, of values near zero (0.09 eV without RPBE)", "signs": "too near zero to tell"}, "rates": {"about": "By transition-state theory, at kT/h over the highest in free energy of the top and the two sides, with no tunnelling, diffusion or count of equivalent paths. Where two fragments meet, a constant is per site, and is to be multiplied by both coverages. The adsorbate's atoms vibrate harmonically on a rigid slab, with imaginary modes and those under 50 cm⁻¹ raised to that, which understates the entropy of what is loosely bound.", "°C": [200, 300, 400], "forward": {"rev-vdW-DF2_zero_point_change_to_the_top_eV": -0.15, "rev-vdW-DF2_prefactor_over_the_top_at_300_°C_per_s": "1.2e+13", "log10_rate_constant_per_s": {"rev-vdW-DF2": [0.1, 2.4, 4.1], "r²SCAN+rVV10": [-0.8, 1.7, 3.4], "optB88-vdW": [-0.4, 2.0, 3.7], "RPBE": [-0.4, 2.0, 3.7], "range": [0.9, 0.7, 0.7], "range_without_RPBE": [0.9, 0.7, 0.7]}}, "backward": {"rev-vdW-DF2_zero_point_change_to_the_top_eV": -0.15, "rev-vdW-DF2_prefactor_over_the_top_at_300_°C_per_s": "5.6e+12", "log10_rate_constant_per_s": {"rev-vdW-DF2": [0.4, 2.6, 4.1], "r²SCAN+rVV10": [-1.3, 1.2, 2.9], "optB88-vdW": [0.1, 2.3, 3.9], "RPBE": [0.2, 2.4, 4.0], "range": [1.7, 1.4, 1.2], "range_without_RPBE": [1.7, 1.4, 1.2]}}}, "in_rev-vdW-DF2": {"apart": {"CHCHCHCHCHCO*": "C to 3 Rh (×2); C to 1 Rh (×4); O to 1 Rh", "O*": "O to 3 Rh", "CCHCHCHCHCO*": "C to 3 Rh (×2); C to 1 Rh (×4); O to 1 Rh", "OH*": "O to 3 Rh"}, "along_the_path": {"before": {"eV_against_the_top_on_the_structures_mesh": -1.19, "parting_C1–H2_Å": 1.1, "forming_H2–O13_Å": 2.39, "bonded": "C to 2 Rh; C to 1 Rh (×4); C to 3 Rh; O to 1 Rh; O to 3 Rh"}, "top": {"eV_against_the_top_on_the_structures_mesh": 0.0, "parting_C1–H2_Å": 1.43, "forming_H2–O13_Å": 1.28, "bonded": "C to 3 Rh (×2); C to 1 Rh (×4); O to 1 Rh; O to 3 Rh"}, "after": {"eV_against_the_top_on_the_structures_mesh": -1.09, "parting_C1–H2_Å": 2.85, "forming_H2–O13_Å": 0.98, "bonded": "C to 3 Rh (×2); C to 1 Rh (×4); O to 1 Rh; O to 2 Rh"}}, "at_the_top": {"bonds_to_the_slab_Å": {"C1–Rh(s)": [1.97, 2.16, 2.19], "C3–Rh(s)": [2.17], "C5–Rh(s)": [2.24], "C7–Rh(s)": [2.16], "C9–Rh(s)": [2.22], "C11–Rh(s)": [2.06, 2.2, 2.45], "O12–Rh(s)": [2.11], "O13–Rh(s)": [2.02, 2.17, 2.23]}, "own_bonds_Å": {"C1–C3": 1.43, "C3–C5": 1.47, "C5–C7": 1.44, "C7–C9": 1.46, "C9–C11": 1.43, "C11–O12": 1.28}, "bader_charge_e": -1.29, "bader_charges_e": {"C1": -0.42, "C3": -0.06, "C5": -0.06, "C7": -0.05, "C9": -0.06, "C11": 0.59, "O12": -1.01, "O13": -0.86}, "work_function_eV": {"clean": 5.43, "with_it": 4.82}, "d_band_centre_of_the_bonded_atoms_when_clean_eV": -1.77, "largest_move_of_a_slab_atom_Å": 0.19, "wavenumbers_cm-1": "1720i 137 163 196 244 263 302 319 325 346 378 409 439 450 488 498 554 598 764 781 806 821 858 913 946 983 1101 1157 1202 1274 1289 1351 1375 1401 1417 3006 3013 3022 3034", "structure_Å": "C1 0.00 0.00 1.46; H2 0.72 1.18 1.85; C3 -0.29 -1.21 2.15; H4 0.45 -1.66 2.82; C5 -1.64 -1.79 2.22; H6 -1.63 -2.81 2.62; C7 -2.95 -1.19 2.24; H8 -3.72 -1.84 2.66; C9 -3.33 0.21 2.21; H10 -4.13 0.53 2.88; C11 -2.49 1.25 1.67; O12 -2.51 2.47 2.06; O13 1.30 2.25 1.48; Rh(s) 0.15 -1.69 0.08; Rh(s) -1.25 0.73 0.12; Rh(s) 1.53 0.62 0.07; Rh(s) -2.56 -1.73 0.18; Rh(s) -3.93 0.65 0.11; Rh(s) -2.57 3.07 0.03; Rh(s) 0.13 3.05 0.05; Rh(s) 2.84 3.00 0.05"}}, "run_times": ["a search for a fragment's poses with the learned potential PET-MAD (76 atoms): 547 s on 16 vCPUs (AMD EPYC).", "a search for a step's saddles with the learned potential PET-MAD (77 atoms): 1,194 s on 16 vCPUs (AMD EPYC).", "rev-vdW-DF2 search for a saddle and its ends in our DFT code, with the learned potential PET-MAD choosing the steps (77 atoms): 507 s on 16 vCPUs (AMD EPYC).", "rev-vdW-DF2 relaxation of a slab in our DFT code (64 atoms): 27 s on 16 vCPUs (AMD EPYC).", "rev-vdW-DF2 single point on a slab in our DFT code, with a search for lower electronic states, 3 runs (64 to 77 atoms): 21 to 615 s each on 16 vCPUs (AMD EPYC, Intel Xeon).", "r²SCAN+rVV10 single point on a slab in our DFT code, with a search for lower electronic states, 2 runs (64 to 77 atoms): 103 to 326 s each on 16 vCPUs (AMD EPYC, Intel Xeon).", "optB88-vdW single point on a slab in our DFT code, with a search for lower electronic states, 2 runs (64 to 77 atoms): 43 to 81 s each on 16 vCPUs (AMD EPYC, Intel Xeon).", "RPBE single point on a slab in our DFT code, with a search for lower electronic states, 2 runs (64 to 77 atoms): 26 to 98 s each on 16 vCPUs (AMD EPYC, Intel Xeon).", "searches for saddles and their ends with a learned potential, and not DFT (77 atoms): 5 s on one shared H100.", "rev-vdW-DF2 force constants of an adsorbate by finite differences in our DFT code, 3 runs (77 atoms): 485 to 1,502 s each on 16 vCPUs (Intel Xeon)."]}